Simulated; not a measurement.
{"formula": "LaTaN3", "space_group": "C2/m", "property": "orbital make-up of the electronic states", "method": {"name": "r²SCAN, with Löwdin's projections of the states", "program": "our DFT code", "known_error": "In our tests on 61 crystals, our DFT code and VASP agreed within 0.05 eV on a centre and 1 point on a share nine times in ten, but another choice of orbitals often changes a share by 10 to 60% of itself, and typically moves a centre by 0.1 eV, or by 0.3 for an early metal's d and 0.7 for a metal's p."}, "notes": ["Our DFT code projects the states on free atoms' orbitals, made orthogonal by Löwdin's method, and our own script averages over energy, so counts and shares are approximate.", "A shell's centre is the mean energy of the middle 80% of its filled states, over all its element's atoms, and its marks are the means around their 10% and 90% points. Its count includes its share of the bonds, so a formally empty shell has one too.", "What a shell has below the lowest energy that is counted, as in the 2s bands of N, O and F, is left out, so its count can be short.", "Energies are from the valence-band top, and states are counted down to −12 eV. A shell may have gaps between its marks, so its centre is a mean and needn't be a level. Weight in a distant band can pull a mark far out, and the centre too.", "The shares of the highest filled and the lowest empty state are means over any states that are degenerate with them. Those within 0.3 eV can differ, since a flatter band nearby can outweigh that state.", "The rest of the states lies in shells that aren't named, such as most elements' outer s, or in no orbital, as between the atoms. Most metals' empty p shells aren't projected on, so their neighbours' counts and shares take in part of that weight.", "The d shell of La is wide enough to take in part of the neighbours' states, so its weight in the filled states can be too high.", "The f shell of La is empty in the free atom, so its count is mixed in from other states, and its weight in the filled states depends much on the projection.", "r²SCAN puts the empty f levels of La too low, so their share of the lowest empty states can be too high.", "These states are calculated without spin–orbit coupling, which would split Ta 5d.", "The remaining notes are on the crystal's structure and ground state.", "The gap in r²SCAN is typically 20 to 30% too narrow, by our tests."], "caution": "The crystal's structure or ground state is in some doubt; see the notes after the results.", "structure": {"cell": {"a": 11.866, "b": 4.003, "c": 6.441, "beta": 104.26}, "sites": [["La", "4i", 0.1186, 0, 0.3364], ["Ta", "4i", 0.3492, 0, 0.1174], ["N", "4i", 0.1697, 0, 0.9748], ["N", "4i", 0.3389, 0, 0.4051], ["N", "4i", 0.4762, 0, 0.8814]], "relaxed_in": "r²SCAN", "starting_structure": "a calculated one from the Alexandria database"}, "values": {"filled_shells": {"La 5d": {"electrons_per_atom": 1.4, "centre_eV": -3.45, "lower_mark_eV": -6.1, "upper_mark_eV": -1.3}, "La 4f": {"electrons_per_atom": 0.2, "centre_eV": -2.36, "lower_mark_eV": -4.9, "upper_mark_eV": -0.5}, "Ta 5d": {"electrons_per_atom": 2.7, "centre_eV": -4.22, "lower_mark_eV": -5.9, "upper_mark_eV": -2.2}, "N 2p": {"electrons_per_atom": 3.9, "centre_eV": -3.45, "lower_mark_eV": -5.8, "upper_mark_eV": -1.2}}, "shares_within_0.3_eV_of_the_valence_band_top_percent": {"N 2p": 77, "La 5d": 7, "Ta 5d": 7, "La 4f": 4, "the rest": 6}, "shares_within_0.3_eV_of_the_conduction_band_bottom_percent": {"Ta 5d": 40, "La 5d": 37, "N 2p": 13, "La 4f": 5, "the rest": 5}, "shares_of_the_highest_filled_state_percent": {"N 2p": 82, "La 5d": 4, "La 4f": 4, "Ta 5d": 4, "the rest": 6}, "shares_of_the_lowest_empty_state_percent": {"Ta 5d": 74, "La 5d": 12, "N 2p": 10, "La 4f": 3, "the rest": 1}}, "ground_state": {"method": "r²SCAN", "program": "our DFT code", "energy_above_hull_meV_per_atom": 89, "magnetic_order": "none"}, "notes_on_the_results": {"notes": ["The remaining notes are on the crystal's structure and ground state.", "Another structure of this formula, one from the Materials Project in space group P2_1/c, lies 29 meV per atom below the crystal."]}, "run_times": {"this_property": ["Our DFT code, r²SCAN single point with density of states (10 atoms, 196 k-points, 2,025-point k-mesh for the density of states): 26 s on 16 vCPUs (Intel Xeon)."]}}